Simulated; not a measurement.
{"formula": "Sb2(PO4)3", "space_group": "R-3", "property": "phonon spectrum", "method": {"name": "harmonic phonons by finite displacements in r²SCAN", "program": "The DFT code for the forces and phonopy 4.13 for the interpolation, with our own scripts for the force constants and sums", "known_error": "In our tests of r²SCAN on magnetic insulators, mostly with a U, the highest optical frequency at Γ, without any longitudinal shift, was typically 1% from the measured one and at worst 35% (17 crystals), and the entropy, which lacks the spins' part, up to 22% too low (4)."}, "notes": ["The force constants are from frozen waves at 4 distinct wavevectors, on a superlattice that is at least 16 Å across.", "The sums over the modes are given whether or not the crystal survives to each temperature, and leave out anharmonicity, thermal expansion and the spins' part.", "An instability between the calculated wavevectors could be missed, as could a weak one to a uniform strain.", "The Debye temperature is that of a Debye spectrum with the same mean frequency, and can lie far from the usual one, which rests on the sound waves.", "The dispersion's lines are in the reciprocal axes of the conventional cell, and run from Γ up to the wave that doubles the primitive cell. A point with * is interpolated, which is least sure for the lowest branches, and can make a real mode imaginary. Without the LO–TO splitting, its longitudinal modes may be too low at ζ = 0, and any interpolated point is less sure. Only the lowest and the highest modes are listed, and … stands for the rest.", "Wavevectors q are in the reciprocal axes of the conventional cell.", "The values leave out spin–orbit coupling.", "The remaining notes are on the crystal's structure and ground state.", "r²SCAN can choose the wrong magnetic order, or give one to a crystal that really has none."], "caution": "Some of these results are doubtful; see the notes after them.", "structure": {"cell": {"a": 8.367, "c": 22.807}, "sites": [["Sb", "6c", 0, 0, 0.1416], ["Sb", "6c", 0, 0, 0.3456], ["P", "18f", 0.0042, 0.2983, 0.2512], ["O", "18f", 0.0265, 0.232, 0.1915], ["O", "18f", 0.0454, 0.836, 0.0842], ["O", "18f", 0.0822, 0.8624, 0.7037], ["O", "18f", 0.0851, 0.8655, 0.3946]], "relaxed_in": "r²SCAN", "starting_structure": "a calculated one from the Materials Project"}, "values": {"has_imaginary_modes": false, "highest_frequency_cm-1": 1206, "optical_frequencies_at_gamma_cm-1": [72, 72, 78, 87, 87, 98, 112, 112, 129, 134, 134, 141, 146, 146, 156, 156, 164, 169, 169, 184, 184, 189, 202, 211, 213, 213, 232, 237, 248, 248, 248, 260, 260, 292, 292, 296, 296, 298, 312, 318, 327, 327, 330, 330, 336, 379, 379, 403, 403, 404, 423, 429, 441, 441, 455, 455, 456, 532, 532, 545, 546, 547, 547, 554, 554, 560, 564, 564, 572, 595, 625, 625, 637, 637, 637, 954, 954, 972, 972, 992, 1006, 1008, 1008, 1013, 1013, 1027, 1027, 1027, 1027, 1029, 1039, 1049, 1049, 1057, 1057, 1061, 1145, 1170, 1187], "frequencies_at_zone_boundary_cm-1": {"q = (0, 1/2, 1)": [40, 52, 54, 64, 72, 73, 76, 91, 93, 101, 103, 118, 118, 127, 134, 141, 151, 157, 162, 166, 173, 178, 182, 189, 200, 208, 211, 224, 234, 236, 242, 244, 246, 251, 255, 259, 284, 291, 299, 306, 310, 314, 316, 321, 327, 333, 338, 342, 380, 382, 397, 403, 405, 405, 438, 442, 448, 449, 459, 459, 528, 537, 545, 545, 546, 550, 551, 558, 561, 566, 572, 572, 608, 616, 627, 634, 637, 641, 953, 959, 977, 977, 998, 1002, 1008, 1011, 1014, 1015, 1027, 1028, 1028, 1032, 1033, 1034, 1045, 1057, 1061, 1061, 1151, 1152, 1174, 1194], "q = (1/2, 0, 1/2)": [51, 58, 61, 69, 75, 79, 83, 97, 101, 105, 108, 119, 126, 126, 135, 147, 151, 152, 163, 166, 167, 181, 183, 191, 195, 200, 208, 211, 229, 233, 242, 245, 246, 251, 261, 261, 272, 277, 288, 291, 309, 313, 325, 329, 334, 340, 345, 353, 380, 382, 399, 402, 403, 411, 441, 442, 447, 448, 452, 455, 534, 534, 541, 544, 551, 553, 557, 558, 561, 563, 571, 571, 606, 615, 627, 629, 642, 642, 953, 955, 975, 980, 996, 998, 1007, 1008, 1015, 1020, 1022, 1024, 1030, 1032, 1037, 1039, 1049, 1057, 1058, 1063, 1150, 1154, 1182, 1183], "q = (0, 0, 3/2)": [54, 54, 67, 70, 76, 81, 81, 94, 94, 98, 98, 122, 137, 137, 143, 143, 151, 151, 170, 172, 178, 178, 184, 187, 187, 196, 206, 215, 215, 227, 227, 229, 248, 258, 258, 258, 288, 288, 289, 289, 301, 319, 333, 333, 340, 340, 347, 351, 379, 379, 397, 398, 398, 419, 438, 440, 440, 457, 457, 466, 537, 539, 539, 539, 539, 549, 558, 558, 561, 561, 574, 575, 602, 628, 628, 633, 636, 636, 955, 955, 972, 972, 990, 1008, 1008, 1010, 1010, 1022, 1022, 1030, 1033, 1034, 1034, 1046, 1046, 1057, 1060, 1060, 1149, 1154, 1160, 1206]}, "dispersion_cm-1": {"(ζ, 0, 0)": {"ζ = 0": [0, 0, 0, 72, 72, 78, 87, 87, 97, 112, 112, 129, 134, 134, 141, 146, 146, 156, 156, 164, 169, 169, 183, 183, 189, "…", 1057, 1057, 1061, 1145, 1170, 1187], "ζ = 3/4*": [38, 47, 60, 69, 75, 76, 81, 92, 94, 100, 111, 122, 125, 130, 140, "…", 1062, 1128, 1152, 1176, 1199], "ζ = 3/2": [40, 52, 54, 64, 72, 73, 76, 91, 93, 101, 103, 118, 118, 127, 133, "…", 1061, 1151, 1152, 1174, 1194]}, "(ζ, ζ, 0)": {"ζ = 0": [0, 0, 0, 72, 72, 78, 87, 87, 97, 112, 112, 129, 134, 134, 141, 146, 146, 156, 156, 164, 169, 169, 183, 183, 189, "…", 1057, 1057, 1061, 1145, 1170, 1187], "ζ = 1/3*": [34, 47, 57, 61, 67, 83, 83, 93, 99, 106, 112, 115, 122, 130, 135, "…", 1065, 1152, 1157, 1179, 1190], "ζ = 1/2": [40, 52, 54, 64, 72, 73, 76, 91, 93, 101, 103, 118, 118, 127, 133, "…", 1061, 1151, 1152, 1174, 1194]}, "(0, 0, ζ)": {"ζ = 0": [0, 0, 0, 72, 72, 78, 87, 87, 97, 112, 112, 129, 134, 134, 141, 146, 146, 156, 156, 164, 169, 169, 183, 183, 189, "…", 1057, 1057, 1061, 1145, 1170, 1187], "ζ = 3/4*": [37, 37, 55, 72, 73, 73, 84, 90, 90, 110, 110, 123, 136, 136, 145, 145, 154, 154, 160, 164, 165, 165, 187, "…", 1059, 1059, 1059, 1083, 1147, 1176, 1198], "ζ = 3/2": [54, 54, 67, 70, 76, 81, 81, 94, 94, 98, 98, 122, 137, 137, 143, 143, 151, 151, 170, 172, 178, 178, 184, "…", 1060, 1060, 1149, 1154, 1160, 1206]}}, "density_of_states": {"bin_width_cm-1": 100, "percent_of_modes": [9, 16, 14, 11, 9, 12, 6, 0, 0, 5, 15, 4, 0]}, "mean_frequency_cm-1": 489, "mean_frequency_by_element_cm-1": {"Sb": 208, "P": 639, "O": 498}, "debye_temperature_of_the_mean_frequency_K": 937, "widest_gap_cm-1": 304, "branch_groups": [{"branches": 48, "range_cm-1": [0, 354], "kinetic_energy_percent": {"O": 67, "Sb": 23, "P": 11}}, {"branches": 12, "range_cm-1": [377, 466], "kinetic_energy_percent": {"O": 93}}, {"branches": 12, "range_cm-1": [528, 575], "kinetic_energy_percent": {"O": 66, "P": 31}}, {"branches": 6, "range_cm-1": [595, 644], "kinetic_energy_percent": {"O": 62, "P": 33}}, {"branches": 24, "range_cm-1": [948, 1206], "kinetic_energy_percent": {"O": 72, "P": 28}}], "zero_point_energy_meV_per_atom": 90.9, "vibrational_free_energy_meV_per_atom": {"50 K": 91, "100 K": 89, "200 K": 81, "298 K": 66, "600 K": -10, "1000 K": -162}, "vibrational_entropy_J_per_K_mol_atoms": {"50 K": 1.5, "100 K": 4.7, "200 K": 11.4, "298 K": 17.2, "600 K": 30.5, "1000 K": 42.1}, "isochoric_heat_capacity_J_per_K_mol_atoms": {"50 K": 2.8, "100 K": 6.8, "200 K": 12.6, "298 K": 16.3, "600 K": 21.5, "1000 K": 23.5}, "isochoric_specific_heat_at_298_K_J_per_g_K": 0.523, "mean_on_site_force_constant_N_per_m": {"Sb": 470, "P": 978, "O": 341}, "rms_displacement_along_one_axis_at_298_K_Å": {"Sb": 0.077, "P": 0.083, "O": 0.12}, "rms_displacement_along_one_axis_at_0_K_Å": {"Sb": 0.033, "P": 0.041, "O": 0.063}, "rms_displacement_by_axis_at_298_K_Å": {"Sb": {"c": 0.086, "perpendicular to c": 0.073}, "P": {"c": 0.088, "perpendicular to c": 0.08}, "O": {"c": 0.127, "perpendicular to c": 0.117}}}, "ground_state": {"method": "r²SCAN", "program": "dft", "energy_above_hull_meV_per_atom": 35, "magnetic_order": "ferromagnetic", "kind_of_order_is_decided_in_this_method": false}, "notes_on_the_results": {"notes": ["No Born charges could be had, so the LO–TO splitting is left out near Γ, and the top of each band of modes may be too low. So may the highest frequency, and any gap between the bands may be too wide or not be real.", "The zone's boundary is listed only where a wave doubles the cell. The softest mode there has 51% of its kinetic energy on O, 35% on Sb and 14% on P. O moves furthest.", "The forces are those of its calculated ferromagnetic order at 0 K.", "The remaining notes are on the crystal's structure and ground state.", "The magnetic order is undecided, since the lowest states are too close to rank with confidence.", "The gap depends on the order: in r²SCAN and on the same k-points, another state, with opposed spins and no net moment, has a gap that is 0.14 eV wider.", "In r²SCAN, a gap as narrow as this crystal's is often half the real one, or less.", "By the formula's charges, its Sb has a partly filled s shell, so in the real crystal those ions may split into two valences, and have no moments. In our tests the lowest forms of BaBiO₃, SrBiO₃ and BiO₂ had two Bi sites and no moments."]}, "run_times": {"this_property": ["r²SCAN single point, 154 runs (spin-polarised): from 25 s (34 atoms, 128 k-points) to 3.8 min (68 atoms, 64 k-points) on 16 vCPUs, summing to 6.0 h.", "PBEsol single point (34 atoms, 25 k-points, spin-polarised): 15 s on 4 vCPUs (AMD EPYC).", "PBEsol single point (34 atoms, 6×6×6 k-mesh, spin-polarised): 27 s on 16 vCPUs (AMD EPYC).", "PBEsol relaxation (34 atoms, 98 k-points, spin-polarised, 9 steps): 35 s on 16 vCPUs (AMD EPYC).", "PBEsol single point with band energies, 3 runs (34 atoms, 6×6×6 k-mesh, spin-polarised): from 33 s (bands at 15 k-points) to 50 s (bands at 92 k-points) on 16 vCPUs (AMD EPYC), summing to 2.0 min.", "phonopy, phonon spectrum and thermal properties from given force constants (34 atoms): 4 s on 4 vCPUs (AMD EPYC).", "phonopy, phonon density of states from given force constants (34 atoms): 3 s on 4 vCPUs (AMD EPYC).", "phonopy, phonon dispersion from given force constants (34 atoms): 2 s on 4 vCPUs (AMD EPYC).", "Together these used 96 vCPU-hours."]}}